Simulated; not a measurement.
{"formula": "Cs3GaAs2", "space_group": "P2_1/c", "property": "band gap", "method": {"name": "HSE06, without phonons or spin–orbit coupling, but for the values that name the coupling", "program": "dft", "known_error": "In our tests on 150 semiconductors to which it gave 1 to 4 eV, HSE06 missed the measured gap by 0.3 eV on average, and was up to about 1 eV too narrow in ionic ones."}, "notes": ["Coordinates of k are in the reciprocal axes of the conventional cell."], "structure": {"cell": {"a": 11.248, "b": 8.791, "c": 19.309, "beta": 98.74}, "sites": [["Cs", "4e", 0.0789, 0.0425, 0.2441], ["Cs", "4e", 0.1561, 0.5188, 0.9694], ["Cs", "4e", 0.2608, 0.0837, 0.9246], ["Cs", "4e", 0.293, 0.1249, 0.6609], ["Cs", "4e", 0.3568, 0.7369, 0.2919], ["Cs", "4e", 0.3775, 0.5705, 0.613], ["Ga", "4e", 0.0476, 0.62, 0.5557], ["Ga", "4e", 0.4622, 0.0552, 0.4237], ["As", "4e", 0.0433, 0.1573, 0.0664], ["As", "4e", 0.1072, 0.6978, 0.1407], ["As", "4e", 0.3993, 0.141, 0.309], ["As", "4e", 0.491, 0.7064, 0.9691]], "relaxed_in": "r²SCAN+rVV10", "starting_structure": "a measured one from the Crystallography Open Database"}, "values": {"band_gap_eV": 1.5, "gap_type": "indirect, but nearly direct", "valence_top_at": "zone-boundary point k = (0.5, 0, 0)", "conduction_bottom_at": "Γ", "least_direct_gap_eV": 1.53, "least_direct_gap_at": "Γ", "band_gap_with_spin_orbit_eV": 1.49}, "ground_state": {"method": "r²SCAN+rVV10", "program": "dft", "energy_above_hull_meV_per_atom": 0, "band_gap_eV": 1.15, "magnetic_order": "none"}, "notes_on_the_results": {"notes": ["At their nearest, the two edges' k-points lie 0.28 Å⁻¹ apart.", "The gap with spin–orbit coupling is HSE06's, less the 0.01 eV that the coupling takes from the gap in r²SCAN on this structure."]}, "run_times": {"this_property": ["HSE06 single point with band energies (48 atoms, 4 k-points, bands at 1 k-point): 63 s on 32 vCPUs (Intel Xeon).", "r²SCAN single point, 2 runs (48 atoms): 22 s (9 k-points) and 31 s (24 k-points) on 16 vCPUs (Intel Xeon).", "r²SCAN single point with band energies, 2 runs (48 atoms, 9 k-points, bands at 27 k-points): 64 s to 2.0 min each on 16 vCPUs (Intel Xeon).", "r²SCAN+SOC single point with band energies (48 atoms, 9 k-points, with a search for the band edges over many further k-points): 2.5 min on 16 vCPUs (Intel Xeon).", "Together these used 2.3 vCPU-hours.", "Of these, the runs added for a study of the band edges with spin–orbit coupling (methods run: r²SCAN, r²SCAN+SOC) used 1.7 vCPU-hours.", "A calculation may also rest on runs that weren't added for it."]}}